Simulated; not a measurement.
{"formula": "BaSrPdO3", "space_group": "Imm2", "property": "relaxed structure and formation energy", "method": {"name": "r²SCAN", "program": "dft", "known_error": "On oxides and halides in our tests, it missed measured formation enthalpies by 0.07 eV per atom and volumes by 1% on average. Its competing phases and elements may have used one too. Put on one zero, their energies agreed within 0.13 meV per atom in nine of ten, but about one magnetic run in fifty ended in another state."}, "notes": ["A learned potential took the relaxation's first steps, and DFT finished it. No distortion of lower symmetry was looked for, except any that an order of spins or orbitals brings, so the crystal may be unstable against one.", "The hull is built from a list of measured and predicted phases of these elements, in the same method. Most of those were relaxed by a learned potential and then loosely by DFT, which in a few left the potential's cell as it was.", "In our tests the cohesive energies of 22 transition metals missed by 0.4 eV per atom on average, and a compound carries its elements' errors in proportion.", "A label such as O1 counts that element's sites, in the structure's order.", "Our list of phases has no other structure of this formula, so none was compared."], "caution": "Some of these results are doubtful; see the notes after them.", "values": {"formation_energy_eV_per_atom": -2.224, "energy_above_hull_meV_per_atom": 15, "cohesive_energy_eV_per_atom": 4.97, "band_gap_eV": 0.63, "gap_is_direct": false, "least_direct_gap_eV": 0.95, "density_g_per_cm3": 6.44, "volume_Å3_per_atom": 16.31, "magnetic_order": "none", "dimensions_of_bonding": 3, "is_polar": true, "nearest_neighbours_Å": {"Pd–O": 2.03, "Sr–O": 2.53, "Ba–O": 2.59}, "neighbours": {"Ba": "7 O (1 at 2.59, 4 at 2.75 and 2 at 2.79 Å)", "Sr": "7 O (1 at 2.53, 2 at 2.54 and 4 at 2.75 Å)", "Pd": "4 O (2 at 2.03, 1 at 2.04 and 1 at 2.08 Å) [PdO₄ square, angles 85 to 95°]", "O1": "1 Pd at 2.08 Å, 1 Sr at 2.53 Å and 4 Ba at 2.75 Å", "O2": "1 Pd at 2.04 Å, 1 Ba at 2.59 Å and 4 Sr at 2.75 Å", "O3": "2 Pd at 2.03 Å (170° apart), 2 Sr at 2.54 Å and 2 Ba at 2.79 Å"}, "shortest_distances_of_other_pairs_Å": {"Ba–Pd": 3.34, "Sr–Pd": 3.35, "Ba–Ba": 3.7, "Sr–Sr": 3.7, "Pd–Pd": 3.7, "Ba–Sr": 3.82}, "lowest_mixture_of_other_formulas": [{"formula": "Ba2PdO3", "space_group": "Immm", "share_of_atoms": 0.5, "formation_energy_eV_per_atom": -2.196, "structure_is_from": "the Materials Project"}, {"formula": "Sr2PdO3", "space_group": "Immm", "share_of_atoms": 0.5, "formation_energy_eV_per_atom": -2.283, "structure_is_from": "the Materials Project"}], "energy_above_that_mixture_meV_per_atom": 15}, "structure": {"cell": {"a": 3.7, "b": 4.05, "c": 13.061}, "sites": [["Ba", "2a", 0, 0, 0], ["Sr", "2a", 0, 0, 0.2926], ["Pd", "2a", 0, 0, 0.6457], ["O", "2a", 0, 0, 0.486], ["O", "2a", 0, 0, 0.8016], ["O", "2b", 0, 0.5, 0.6596]], "relaxed_in": "r²SCAN", "before_relaxation": {"source": "a calculated one, made by putting other elements into a structure from the Materials Project or the Crystallography Open Database and relaxing it with the learned potential PET-OMat", "space_group": "Imm2", "cell": {"a": 3.765, "b": 4.076, "c": 13.188}, "sites": [["Ba", "2a", 0, 0, 0], ["Sr", "2a", 0, 0, 0.2927], ["Pd", "2a", 0, 0, 0.645], ["O", "2a", 0, 0, 0.4857], ["O", "2a", 0, 0, 0.8018], ["O", "2b", 0, 0.5, 0.662]]}}, "notes_on_the_results": {"notes": ["With a gap as narrow as this crystal's, r²SCAN can put the wrong valley lowest, as it does in Ge.", "Through its 7 O, Ba shares faces with 2 Ba, edges with 2 Ba, 5 Sr and 4 Pd, and corners with 4 Ba, 2 Sr and 1 Pd. Through its 7 O, Sr shares faces with 2 Sr, edges with 5 Ba, 2 Sr and 4 Pd, and corners with 2 Ba, 4 Sr and 1 Pd. Through its 4 O, Pd shares edges with 4 Ba and 4 Sr, and corners with 1 Ba, 1 Sr and 2 Pd (Pd–O–Pd 170°).", "The formation energy is relative to bcc Ba, fcc Sr (ferromagnetic in r²SCAN, unlike the real metal; the moments lower that metal by about 8 meV per Sr atom), fcc Pd (ferromagnetic in r²SCAN, unlike the real metal; the moments lower that metal by about 10 meV per Pd atom) and O₂ molecules.", "No moments survive from a start with parallel spins.", "The band gap is indirect, from the zone-boundary point k = (0.5, 0.5, 0) to the zone-boundary point k = (0, 0, 1). The least direct gap lies at the zone-boundary point k = (0, 0, 1). Here k is in the reciprocal axes of the conventional cell.", "In our tests on compounds of Rh, Ir, Pd, Pt or Au with oxygen or a halogen, so narrow a gap in r²SCAN was typically 45 to 65% narrower than HSE06's, which may itself be too wide."]}, "run_times": {"relaxation_and_ground_state": ["r²SCAN single point, 3 runs (6 atoms): from 10 s (120 k-points, spin-polarised) to 12 s (512 k-points) on 4 vCPUs (AMD EPYC), summing to 32 s.", "r²SCAN relaxation (6 atoms, 240 k-points, 4 steps): 14 s on 4 vCPUs (AMD EPYC).", "r²SCAN single point with band energies, 3 runs (6 atoms, 240 k-points): from 10 s (bands at 34 k-points) to 25 s (bands at 221 k-points) on 4 vCPUs (AMD EPYC), summing to 48 s.", "Together these used 6.3 vCPU-minutes."]}}